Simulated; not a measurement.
{"formula": "C12H12Cl2CuN4O10", "space_group": "P-1", "property": "refractive index and optical absorption", "method": {"name": "r²SCAN+rVV10 by independent particles, moved to HSE06's gap, without excitons, local fields, phonons or spin–orbit coupling", "program": "dft", "known_error": "We have no test on magnets, and in our tests on 54 other crystals with direct gaps over 1.2 eV, it missed the refractive index measured below the gap by 3% on average."}, "notes": ["In a magnet one shift for all transitions is crude, and those within an ion's own shell, which colour many such crystals, are missing. Local fields, which are strong in a molecule or a molecular ion, would lower the index most along its bonds, and can halve the birefringence, though they hardly changed a carbonate's.", "The onsets share the error of HSE06's gap. In our tests on nine magnetic oxides of copper, HSE06's gap was always wider than the measured one, by 1.4 eV on average.", "The remaining notes are on the crystal's structure and ground state.", "Without a U, the gap in r²SCAN+rVV10 of a compound with moments on an open d shell can be several times too narrow.", "r²SCAN+rVV10 can choose the wrong magnetic order, or give one to a crystal that really has none."], "caution": "The crystal's structure or ground state is in some doubt; see the notes after the results.", "values": {"refractive_index_at_long_wavelengths": 1.69, "electronic_permittivity": 2.86, "refractive_index_at_589_nm": 1.72, "refractive_index_at_589_nm_by_polarisation": {"at 55° from a": 1.51, "at 22° from b": 1.81, "at 28° from c": 1.82}, "birefringence_at_long_wavelengths": 0.288, "birefringence_at_589_nm": 0.313, "abbe_number": 34, "onset_of_direct_absorption_at_1_per_μm_eV": 4.8, "onset_above_band_gap_eV": 0.61, "onset_of_direct_absorption_at_10_per_μm_eV": 5.37, "direct_absorption_at_589_nm_per_μm": 0, "efficiency_of_an_ideal_solar_cell_0.5_μm_thick_by_direct_absorption_percent": 0.0}, "structure": {"cell": {"a": 5.638, "b": 8.895, "c": 9.211, "alpha": 95.35, "beta": 101.72, "gamma": 108.47}, "sites": [["Cu", "1a", 0, 0, 0], ["C", "2i", 0.0153, 0.6778, 0.2901], ["C", "2i", 0.0151, 0.2021, 0.7889], ["C", "2i", 0.1569, 0.5876, 0.2442], ["C", "2i", 0.1555, 0.0926, 0.7548], ["C", "2i", 0.2192, 0.7424, 0.0464], ["C", "2i", 0.2601, 0.6208, 0.1216], ["O", "2i", 0.1842, -0.0027, 0.8446], ["O", "2i", 0.2637, 0.6557, 0.6228], ["O", "2i", 0.3278, 0.3218, 0.4236], ["O", "2i", 0.3631, 0.255, 0.1752], ["O", "2i", 0.4188, 0.0881, 0.3567], ["N", "2i", 0.0844, 0.8284, 0.0914], ["N", "2i", 0.2469, 0.0957, 0.6347], ["H", "2i", 0.0672, 0.3472, 0.6147], ["H", "2i", 0.1845, 0.493, 0.3043], ["H", "2i", 0.2359, 0.175, 0.5632], ["H", "2i", 0.2936, 0.772, 0.9492], ["H", "2i", 0.3482, 0.0217, 0.6179], ["H", "2i", 0.3696, 0.5519, 0.0827], ["Cl", "2i", 0.4646, 0.254, 0.3333]], "relaxed_in": "r²SCAN+rVV10", "starting_structure": "a measured one from the Crystallography Open Database"}, "ground_state": {"method": "r²SCAN+rVV10", "program": "dft", "energy_above_hull_meV_per_atom": 565, "magnetic_order": "ferromagnetic", "kind_of_order_is_decided_in_this_method": false}, "notes_on_the_results": {"notes": ["Every transition is moved up by 1.71 eV, which makes the least direct gap 4.21 eV, as in HSE06. That is also its band gap, to within 0.02 eV.", "The transition across r²SCAN+rVV10's least direct gap, at Γ, is forbidden or nearly so: its Kane energy 2|p|²/m is under 0.01 eV. The first transition at that point whose mean Kane energy is 1 eV or more lies 1.58 eV higher.", "Direct absorption that is under 1 per μm, but can still matter in a thick piece, begins at the least direct gap of 4.21 eV.", "Some polarisation reaches 1 per μm at 4.77 eV, and at 5.11 eV all of them do, a spread of 0.34 eV. The first polarisation lies at 41° from b and the last at 31° from a, 83° apart. In between, the strongest absorption falls back to 1.2 per μm, at 4.94 eV.", "Up to 11 eV, the mean ε₂, smoothed by 0.1 eV, has 5 peaks, of which the lowest in energy and the most prominent are 3.5 at 6.2 eV, 2.9 at 6.9 eV, 1.1 at 9.3 eV and 2.0 at 10.7 eV.", "The remaining notes are on the crystal's structure and ground state.", "Its volume ends 8% smaller than in the measured structure from which it began. The calculation leaves out thermal and zero-point expansion.", "The magnetic order is undecided, since the lowest states are too close to rank with confidence."]}, "run_times": {"this_property": ["HSE06 single point with band energies (41 atoms, 20 k-points, bands at 6 k-points, spin-polarised): 52 s on 16 vCPUs (AMD EPYC).", "r²SCAN+rVV10 single point with independent-particle optics (41 atoms, 120 k-points, 60-point k-mesh for the optics, 189 bands, k·p interpolation between the k-points, spin-polarised): 1.9 min on 16 vCPUs (AMD EPYC).", "r²SCAN+rVV10 single point with independent-particle optics (41 atoms, 120 k-points, 1 k-point for the optics, 59 empty bands, spin-polarised): 2.0 min on 16 vCPUs (AMD EPYC).", "Together these used 75 vCPU-minutes."]}}